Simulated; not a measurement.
{"formula": "SnNbSe2", "space_group": "P6_3/mmc", "property": "electric field gradients and quadrupole couplings", "method": {"name": "r²SCAN", "program": "dft", "known_error": "In our tests on 74 crystals, 83 quadrupole couplings of various elements lay typically 10% from the measured ones, and within 25% four times in five, though small ones can be far off."}, "notes": ["The gradients are for atoms at rest. Vzz is the tensor's principal value of largest size. A coupling is the size of eQVzz/h, for the isotope's tabulated quadrupole moment Q (Stone, IAEA, INDC(NDS)-0833, 2021).", "Spin–orbit coupling is left out, which can move the gradients at and beside Sn. In our tests it moved some heavy elements' by next to nothing, and Bi's in Bi₂Se₃ by over half."], "caution": "Some of these results are doubtful; see the notes after them.", "structure": {"cell": {"a": 3.455, "c": 18.344}, "sites": [["Sn", "2a", 0, 0, 0], ["Nb", "2c", "1/3", "2/3", 0.25], ["Se", "4e", 0, 0, 0.1597]], "relaxed_in": "r²SCAN", "starting_structure": "a calculated one from the Alexandria database"}, "values": {"sites": {"Sn": {"Vzz_1e21_V_per_m2": 12.9, "asymmetry": 0.0}, "Nb": {"Vzz_1e21_V_per_m2": -4.68, "asymmetry": 0.0, "Vzz_axis": "along c", "isotope": "93Nb", "quadrupole_coupling_size_MHz": 36.2, "highest_NQR_line_MHz": 6.03}, "Se": {"Vzz_1e21_V_per_m2": 4.37, "asymmetry": 0.0}}}, "ground_state": {"method": "r²SCAN", "program": "dft", "energy_above_hull_meV_per_atom": 23, "magnetic_order": "none"}, "notes_on_the_results": {"notes": ["By Löwdin's projections, Nb's d orbitals hold 4.26 electrons, and dxy + dx²−y² − (dxz + dyz)/2 − dz² is −0.04, with z along the axis of Vzz. These counts move charge from anions to cations, so they compare only between sites with like neighbours, and to about 0.03 electron. A positive imbalance makes Vzz more positive, but uneven p orbitals, which aren't counted, often outweigh it.", "At Sn and Se, a coarser mesh of k-points may change the gradient by up to a quarter, or by 0.04 × 10²¹ V/m² where it is small."]}, "run_times": {"this_property": ["r²SCAN single point with electric field gradients (8 atoms, 2,880 k-points): 13 s on 16 vCPUs (AMD EPYC).", "r²SCAN single point with electric field gradients (8 atoms, 1,296 k-points): 21 s on 4 vCPUs (AMD EPYC).", "r²SCAN single point (8 atoms, 588 k-points): 16 s on 4 vCPUs (AMD EPYC).", "Together these used 5.9 vCPU-minutes."]}}